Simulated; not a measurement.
{"formula": "C3H9N3O3", "space_group": "P-1", "property": "effective masses", "method": {"name": "r²SCAN+rVV10 without spin–orbit coupling or phonons, as the bare bands' conductivity masses, averaged over each edge's carriers at 300 K", "program": "The DFT code and BoltzTraP2 26.3.1"}, "notes": ["A carrier's mass is the harmonic mean over directions.", "The distance to the next band is the least at one k-point, among the states within 0.1 eV of the edge.", "Values are capped at 50 mₑ. A heavier mass is only rough, and the interpolation's noise can make it far too light.", "Coordinates of k are in the reciprocal axes of the conventional cell.", "The remaining notes are on the crystal's structure and ground state.", "In a crystal of molecules, the gap in r²SCAN+rVV10 was typically 35 to 45% narrower than by G₀W₀ in our tests."], "values": {"electron_mass_mₑ": 5.7, "electron_masses_by_direction_mₑ": {"at 24° from b": 4.0, "at 23° from [101]": 6.1, "at 22° from [11−1]": 9.0}, "electron_density_of_states_mass_mₑ": 7.0, "effective_density_of_conduction_states_at_300_K_per_cm3": 4.6e+20, "conduction_bottom_at": "near k = (0.2, 0.14, −0.04)", "distance_to_the_next_conduction_band_eV": 0.01, "hole_mass_mₑ": 17, "hole_masses_by_direction_mₑ": {"at 2° from [110]": 9.0, "at 3° from [1−10]": 16, "normal to the ab plane": "over 50"}, "hole_density_of_states_mass_mₑ": 19, "effective_density_of_valence_states_at_300_K_per_cm3": 2e+21, "valence_top_at": "zone-boundary point k = (0.5, 0.5, 0)", "distance_to_the_next_valence_band_eV": 0.0}, "structure": {"cell": {"a": 6.54, "b": 6.637, "c": 7.943, "alpha": 72.24, "beta": 86.01, "gamma": 82.38}, "sites": [["C", "2i", 0.0382, 0.1616, 0.1956], ["C", "2i", 0.1861, 0.3034, 0.2187], ["C", "2i", 0.2, 0.283, 0.415], ["H", "2i", 0.0062, 0.8627, 0.1901], ["H", "2i", 0.0496, 0.3269, 0.4706], ["H", "2i", 0.1335, 0.4674, 0.1449], ["H", "2i", 0.2065, 0.6146, 0.8194], ["H", "2i", 0.2611, 0.919, 0.2011], ["H", "2i", 0.2649, 0.8649, 0.8251], ["H", "2i", 0.2569, 0.1206, 0.4907], ["H", "2i", 0.3372, 0.2609, 0.1642], ["H", "2i", 0.3067, 0.3894, 0.4294], ["O", "2i", 0.192, 0.3189, 0.8172], ["O", "2i", 0.4428, 0.0728, 0.8026], ["O", "2i", 0.4905, 0.6284, 0.1688], ["N", "2i", 0.1063, 0.9654, 0.1972], ["N", "2i", 0.1595, 0.7675, 0.818], ["N", "2i", 0.3825, 0.255, 0.8172]], "relaxed_in": "r²SCAN+rVV10", "starting_structure": "a measured one from the Crystallography Open Database"}, "ground_state": {"method": "r²SCAN+rVV10", "program": "dft", "energy_above_hull_meV_per_atom": 317, "magnetic_order": "none"}, "notes_on_the_results": {"notes": ["Holes, whose edge lies at the zone-boundary point k = (0.5, 0.5, 0): 9.03 mₑ at 2° from [110], 16.4 at 3° from [1−10] and 1300 normal to the ab plane, with a harmonic mean of 17.4. Their density-of-states mass, with all bands and valleys, is 18.7 mₑ. Two bands meet at the edge, to within 5 meV.", "The remaining notes are on the crystal's structure and ground state.", "Another structure of this formula, a measured one (COD 2001741) in space group P2_1/c, made of separate C₂H₆O₂N₂ molecules, lies 61 meV per atom below the crystal."], "on_the_method": {"known_error": "We have no test on crystals of molecules or on bands as narrow as its electrons' and holes', whose masses depend strongly on the functional, and whose real carriers often hop as small polarons."}}, "run_times": {"this_property": ["r²SCAN+rVV10 single point with band energies, 5 runs (36 atoms, 36 k-points): from 5 s (bands at 2 k-points) to 35 s (bands at 320 k-points) on 16 vCPUs, summing to 80 s.", "BoltzTraP2, band interpolation and Boltzmann transport (36 atoms, 4 bands, 348 irreducible k-points): 3 s on 4 vCPUs (AMD EPYC).", "Together these used 22 vCPU-minutes."]}}